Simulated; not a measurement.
{"defect": "interstitial O", "place": "1.9 Å from the electrode's outer plane at interface 2", "stack": "amorphous HfO₂ between TaN(001) electrodes with 4.8 more O per nm²", "series": ["Interstitial O, in a stack of amorphous HfO₂ between TaN(001) electrodes with 4.8 more O per nm², by its depth", "Interstitial O at the interface, for amorphous HfO₂ between electrodes, by the electrode", "Interstitials at interface 2, in a stack of amorphous HfO₂ between TaN(001) electrodes with 4.8 more O per nm², by the element"], "model": "The clean cell has 313 atoms and an area of 126 Å², with sides of 11.2 and 11.2 Å. It repeats the electrode and the oxide with no vacuum, so it's a shorted capacitor with two interfaces, whose outer planes of metal are 19.8 Å apart. The electrode is 5 atomic planes of stoichiometric rock-salt TaN(001). It has r²SCAN's lattice. The oxide has 6 O atoms beyond its formula for each interface. So thin a glass lies partly in layers along the electrodes. The learned potential PET-MAD melted the oxide and cooled it over 19 ps to its bulk's density, with springs that kept the electrode whole and the layers from mixing. r²SCAN took the lowest of 3 such stacks, tried 14 local disturbances on it (none of the last round lowered it by over 0.06 eV), and relaxed its atoms and period. It is one model, and a real interface has many structures. A barrier comes from a straight line through the oxide's inner potentials, extended towards the metal, though in a glass they can bend. ", "method": "Plane-wave PAW DFT, with waves that fade out about a cutoff of 510 eV and end at 561, a shifted 2×2×1 k-mesh and 0.2 eV of Gaussian smearing, extrapolated to none. The meta-GGA r²SCAN relaxed all the atoms. The screened hybrid HSE06, the meta-GGA LAK and the GGA PBEsol are single points on its structures. Each functional's last run had a search for lower electronic states, and a free spin unless a note says otherwise. A hybrid gives the oxide the widest gap of these, and is the least suited to the metal. The learned potential PET-MAD tried it in 14 voids of this region, and relaxed 29 more starts around the best. r²SCAN relaxed 5 of the resulting forms. Before r²SCAN's lowest form was chosen, another learned potential relaxed 64 distortions of the best so far, and r²SCAN relaxed 1 of the new forms that it gave. The lattice is the clean stack's. Every formation energy includes r²SCAN's step to a 4×4×1 mesh, which is +0.02 eV. The oxide's band edges are its bulk's in the same functional, lined up by the potential at its inner atoms. A glass's lie in the tails of its bands. The cell is neutral, so any charge on the defect comes from the electrodes, whose Fermi level sets it. Every value is for this cell's 8.0 × 10¹³ defects per cm², with no correction to a lone defect. Inside the oxide that density favours smaller charges, lowers a positive defect's levels and raises a negative one's. No value has vibrations or temperature.", "known_errors": "Against 10 measured barriers for electrons, in stacks with stoichiometric interfaces, HSE06 was 1.34 eV off on average (42% of their size), mostly too low. That failed our check, as it did no better between like cases than predicting no change. Against 8 measured barriers for electrons, in stacks with oxidised interfaces, HSE06 was 0.80 eV off on average (25% of their size), mostly too low. That failed our check, as it did no better between like cases than predicting no change. A defect's shift of the barrier had the measured sign in 9 of 9 cases in HSE06, as a median over sites, though 7 of those medians were under 0.1 eV. No formation energy or size of a shift was checked. Where this model's barriers differ from a real gate's, a defect inside the oxide can take another charge there, and its energy differs by about its charge times that. In r²SCAN, doubling the cell's area (at one k-point) lowered the formation energies of charged defects inside the oxide by 0.07 to 0.21 eV in HfO₂ (four cases, averaging 3.5% of their mean size) and by 0.4 to 0.5 eV in SiO₂ (three, 23%). It moved two in amorphous Al₂O₃ by −0.1 and +0.7 eV, the second of which had rebuilt the small cell's glass, and two at an interface by up to 0.06 eV. A harder search, from other random starts, agreed within 0.02 eV in 22 of 23 sampled cases, and lowered one O vacancy in a glass by 1.4 eV (23%). Both used only PET-MAD. Further starts from another learned potential lowered 5 of 50 cases by over 0.1 eV, by a median of 0.4 eV (19%) and up to 4.8, and the method says whether this case had those. No search annealed, so a lower form can still be missed, above all in a glass.", "notes": ["In r²SCAN the bonding also changed over 5 Å from the defect (Ta6–N28), which is particular to this model, and the bands' shifts include that dipole."], "conventions": "A formation energy exchanges atoms with O₂ molecules. Edges and peaks count from the Fermi level, and the near atoms' places from the defect, with z rising through the oxide from interface 1 to 2. The barrier runs from the Fermi level to the oxide's conduction edge. The bands' shift fades towards a far electrode because the two are shorted. The barrier's shift follows that of the bands back to the nearer interface, and a positive one raises the electrode's effective work function. A peak is one in the density of Kohn–Sham states on the oxide's atoms near the defect, between −5 and +2.8 eV, and isn't a charge transition level. An orbital of both spins that lay wholly on those atoms would count as two states.", "formation_energy_eV": {"HSE06": -2.53, "LAK": -2.89, "r²SCAN": -2.86, "PBEsol": -2.49}, "shift_of_that_barrier_eV": {"HSE06": 0.15, "LAK": 0.14, "r²SCAN": 0.14, "PBEsol": 0.14}, "agreement_of_the_functionals": {"formation_energy": "the same sign in all, with a spread of 0.40 eV, or 15% of its mean size", "shift_of_the_barrier": "the same sign in all, with a spread of 0.01 eV, or 7% of its mean size"}, "relaxed_structure": {"r²SCAN": {"bonds_angstrom": {"O314": {"Ta26": 2.02, "Hf208": 2.12, "Hf206": 2.12}}, "new_bonds_between_host_atoms_angstrom": {"Ta5–O177": 1.86}, "broken_bonds_angstrom": {"N1–Ta26": 3.15, "Ta6–N28": 3.09, "O177–Hf208": 3.06}, "largest_move_of_a_host_atom_angstrom": {"within 5 Å": 1.29, "beyond": 0.42}, "near_atoms_angstrom": {"O314": [0.0, 0.0, 0.0], "Ta26": [-0.81, -0.35, 1.81], "Hf208": [-1.22, 1.6, -0.67], "Hf206": [1.81, -0.23, -1.07], "O205": [0.24, 0.61, -2.15], "O177": [-2.04, 0.44], "N23": [1.2, 0.19, 2.14], "O289": [0.5, 2.63, -0.02], "O311": [1.76, -2.04, 0.01], "N7": [-1.55, 1.61, 1.57], "O160": [-2.3, 0.32, -2.03], "Ta25": [0.56, 2.34, 1.99], "O258": [3.03, 1.01, -0.12], "Ta15": [1.62, -2.05, 2.05], "N11": [-0.54, -2.52, 2.16], "Hf287": [-1.03, -0.68, -3.29], "O210": [-0.63, 2.97, -2.28]}}}, "other_minima_without_the_electronic_search": {"r²SCAN": [{"eV_higher": 0.15, "bonded_to": "two Ta and one Hf"}, {"eV_higher": 0.36, "bonded_to": "two Ta and one Hf"}, {"eV_higher": 0.51, "bonded_to": "two Ta and one Hf"}, {"eV_higher": 0.64, "bonded_to": "two Hf and two Ta"}, {"eV_higher": 0.75, "bonded_to": "two Ta and one Hf"}]}, "electrons": {"HSE06": {"oxide_edges_nearest_the_defect_in_the_clean_stack_eV": {"valence": -4.04}, "those_edges_as_the_layer_of_defects_shifts_them_eV": {"valence": -3.89, "conduction": 1.66}, "peaks_that_it_adds_in_that_gap": [{"eV": -3.43, "state": "filled", "states_on_the_near_atoms": 0.9, "mostly_on": ["O177", "O314"]}], "bader_charges": {"O314": -1.3, "Ta26": 2.3, "Hf208": 2.75, "Hf206": 2.73}, "their_changes_from_the_clean_stack": {"Ta26": 0.0, "Hf208": 0.0, "Hf206": 0.02}, "spin_on_the_near_atoms_muB": 0.0, "shift_of_the_oxide's_bands_eV_by_distance_from_that_interface": {"5 Å": 0.14, "7 Å": 0.09, "10 Å": 0.07, "13 Å": 0.02, "15 Å": 0.0}}, "LAK": {"oxide_edges_nearest_the_defect_in_the_clean_stack_eV": {"valence": -3.45}, "those_edges_as_the_layer_of_defects_shifts_them_eV": {"valence": -3.31, "conduction": 1.27}, "peaks_that_it_adds_in_that_gap": [{"eV": -3.02, "state": "filled", "states_on_the_near_atoms": 1.2, "mostly_on": ["O314", "O177"]}], "bader_electrons_gained_by_the_electrode": -1.15, "bader_charges": {"O314": -1.3, "Ta26": 2.36, "Hf208": 2.75, "Hf206": 2.72}, "their_changes_from_the_clean_stack": {"Ta26": -0.01, "Hf208": 0.0, "Hf206": 0.03}, "spin_on_the_near_atoms_muB": 0.0, "shift_of_the_oxide's_bands_eV_by_distance_from_that_interface": {"5 Å": 0.13, "7 Å": 0.09, "10 Å": 0.06, "13 Å": 0.01, "15 Å": 0.0}}, "r²SCAN": {"oxide_edges_nearest_the_defect_in_the_clean_stack_eV": {"valence": -3.31}, "those_edges_as_the_layer_of_defects_shifts_them_eV": {"valence": -3.17, "conduction": 1.27}, "peaks_that_it_adds_in_that_gap": [{"eV": -2.86, "state": "filled", "states_on_the_near_atoms": 1.1, "mostly_on": ["O314", "O177"]}], "bader_electrons_gained_by_the_electrode": -1.12, "bader_charges": {"O314": -1.27, "Ta26": 2.26, "Hf208": 2.7, "Hf206": 2.68}, "their_changes_from_the_clean_stack": {"Ta26": 0.0, "Hf208": 0.0, "Hf206": 0.03}, "spin_on_the_near_atoms_muB": 0.0, "shift_of_the_oxide's_bands_eV_by_distance_from_that_interface": {"5 Å": 0.13, "7 Å": 0.09, "10 Å": 0.06, "13 Å": 0.02, "15 Å": 0.0}}, "PBEsol": {"oxide_edges_nearest_the_defect_in_the_clean_stack_eV": {"valence": -2.96}, "those_edges_as_the_layer_of_defects_shifts_them_eV": {"valence": -2.83, "conduction": 1.06}, "peaks_that_it_adds_in_that_gap": [{"eV": -2.56, "state": "filled", "states_on_the_near_atoms": 1.1, "mostly_on": ["O314", "O177"]}], "bader_electrons_gained_by_the_electrode": -1.07, "bader_charges": {"O314": -1.21, "Ta26": 2.13, "Hf208": 2.58, "Hf206": 2.56}, "their_changes_from_the_clean_stack": {"Ta26": 0.0, "Hf208": 0.0, "Hf206": 0.02}, "spin_on_the_near_atoms_muB": 0.0, "shift_of_the_oxide's_bands_eV_by_distance_from_that_interface": {"5 Å": 0.13, "7 Å": 0.08, "10 Å": 0.06, "13 Å": 0.02, "15 Å": 0.0}}}, "run_times": ["survey of an interstitial's places with the learned potential PET-MAD (314 atoms): 412 s on 16 vCPUs (AMD EPYC).", "search of the defect's forms with the learned potential PET-MAD (314 atoms): 582 s on 16 vCPUs (AMD EPYC).", "relaxation with r²SCAN, 8 runs (313 to 314 atoms): 172 to 1,345 s each on 32 vCPUs (AMD EPYC, Intel Xeon).", "single point with r²SCAN, 4 runs (313 to 314 atoms): 462 to 2,827 s each on 32 vCPUs (AMD EPYC, Intel Xeon).", "relaxations with a learned potential, and not DFT (314 atoms): 16 s on one shared H100.", "single point with HSE06, 2 runs (313 to 314 atoms): 318 to 355 s each on one H200.", "single point with LAK, 2 runs (313 to 314 atoms): 1,444 to 3,304 s each on 32 vCPUs (AMD EPYC, Intel Xeon).", "single point with PBEsol, 2 runs (313 to 314 atoms): 758 to 1,418 s each on 32 vCPUs (AMD EPYC)."]}